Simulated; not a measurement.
{"series": "The ions of NiCpX, in the gas", "what_changes": "the ligand X", "about": "These values are gathered from the members' own records, and the series may have further members that aren't given here. A pair of members is compared in the methods that have both. The methods disagree on it if two put it in opposite orders, each by more than any stated margin, and it's otherwise too close to tell if one is within that margin. Signs are counted likewise. A percentage is null where the mean size is within the margin. Agreement between methods doesn't show that they're right.", "quantities": [{"quantity": "the vertical ionisation energy, in eV", "methods_and_checks": ["Single points in PySCF, in a triple-zeta basis with diffuse functions (quadruple zeta for CCSD(T)), on ωB97X-D3(BJ) structures, with a shared spin–orbit shift and, unless the value is vertical, zero-point energy. A member may never have been made. The check that follows covers only the members that are marked as within it. On 24 measured vertical ionisation energies of transition metals' compounds (d⁰ and d¹⁰ halides and oxides, metallocenes and two carbonyls), ωB97M-V is off by a mean of 0.22 eV (2.3%), which passes the limit of 5% that was set beforehand, as do its trends."], "members": [{"member": "NiCp2 (X = Cp)", "note": "It's within the check. ωB97M-V's vertical ionisation energy is 0.42 eV (6%) above the measured value that our check had for this molecule. Either may be at fault. In the reference determinant of B2GP-PLYP-D3(BJ), NiCp2⁺ at the neutral's structure is a mixture of spins (⟨S²⟩ is 1.41, against 0.75 for a pure doublet), which makes B2GP-PLYP-D3(BJ) less sure.", "ωB97M-V": 6.92, "PBE0-D3(BJ)": 6.77, "r²SCAN-D4": 6.45, "B2GP-PLYP-D3(BJ)": 6.96}, {"member": "NiCp(allyl) (X = allyl, allyl)", "note": "The double hybrid lies 0.93 eV outside the other functionals' range for this value. Either side may be wrong, as where one determinant describes a species badly. In the reference determinant of B2GP-PLYP-D3(BJ), NiCp(allyl)⁺ at the neutral's structure is a mixture of spins (⟨S²⟩ is 1.14, against 0.75 for a pure doublet), which makes B2GP-PLYP-D3(BJ) less sure.", "ωB97M-V": 6.94, "PBE0-D3(BJ)": 6.81, "r²SCAN-D4": 6.8, "B2GP-PLYP-D3(BJ)": 7.87}, {"member": "NiCpH (X = H)", "note": "In ωB97M-V, NiCpH⁺ at the neutral's structure is a mixture of spins (⟨S²⟩ is 1.04, against 0.75 for a pure doublet), and no energy is corrected for that.", "ωB97M-V": 8.5, "PBE0-D3(BJ)": 8.41, "r²SCAN-D4": 8.15, "B2GP-PLYP-D3(BJ)": 8.71, "CCSD(T)": 8.47}, {"member": "NiCpF (X = F)", "note": "In ωB97M-V, NiCpF⁺ at the neutral's structure is a mixture of spins (⟨S²⟩ is 1.27, against 0.75 for a pure doublet), and no energy is corrected for that.", "ωB97M-V": 9.02, "PBE0-D3(BJ)": 8.96, "r²SCAN-D4": 8.66, "B2GP-PLYP-D3(BJ)": 9.2, "CCSD(T)": 8.99}, {"member": "NiCp(OH) (X = OH, hydroxo)", "note": "In ωB97M-V, NiCp(OH)⁺ at the neutral's structure is a mixture of spins (⟨S²⟩ is 1.20, against 0.75 for a pure doublet), and no energy is corrected for that.", "ωB97M-V": 8.45, "PBE0-D3(BJ)": 8.34, "r²SCAN-D4": 7.97, "B2GP-PLYP-D3(BJ)": 8.64, "CCSD(T)": 8.36}], "agreement": {"margin": 0.05, "all methods": {"on_each_member's_sign": {"agree": 5, "disagree": 0}, "on_each_pair's_order": {"agree": 8, "disagree": 0, "too_close_to_tell": 2}}, "PBE0-D3(BJ) against ωB97M-V": {"on_each_member's_sign": {"agree": 5, "disagree": 0}, "on_each_pair's_order": {"agree": 8, "disagree": 0, "too_close_to_tell": 2}, "mean_difference": -0.108, "mean_absolute_difference_as_percent_of_the_mean_size": 1.4, "mean_absolute_difference_in_changes_between_members_as_percent_of_their_mean_size": 3.8}, "r²SCAN-D4 against ωB97M-V": {"on_each_member's_sign": {"agree": 5, "disagree": 0}, "on_each_pair's_order": {"agree": 8, "disagree": 0, "too_close_to_tell": 2}, "mean_difference": -0.36, "mean_absolute_difference_as_percent_of_the_mean_size": 4.5, "mean_absolute_difference_in_changes_between_members_as_percent_of_their_mean_size": 13.9}, "B2GP-PLYP-D3(BJ) against ωB97M-V": {"on_each_member's_sign": {"agree": 5, "disagree": 0}, "on_each_pair's_order": {"agree": 8, "disagree": 0, "too_close_to_tell": 2}, "mean_difference": 0.31, "mean_absolute_difference_as_percent_of_the_mean_size": 3.9, "mean_absolute_difference_in_changes_between_members_as_percent_of_their_mean_size": 31.4}, "CCSD(T) against ωB97M-V": {"on_each_member's_sign": {"agree": 3, "disagree": 0}, "on_each_pair's_order": {"agree": 2, "disagree": 0, "too_close_to_tell": 1}, "mean_difference": -0.05, "mean_absolute_difference_as_percent_of_the_mean_size": 0.6, "mean_absolute_difference_in_changes_between_members_as_percent_of_their_mean_size": 10.5}}}, {"quantity": "the adiabatic ionisation energy, in eV", "methods_and_checks": ["Single points in PySCF, in a triple-zeta basis with diffuse functions (quadruple zeta for CCSD(T)), on ωB97X-D3(BJ) structures, with a shared spin–orbit shift and, unless the value is vertical, zero-point energy. A member may never have been made. Each ion has the lowest form that any start reached. Other isomers weren't searched for, and may lie lower. The check that follows covers only the members that are marked as within it. On 23 measured adiabatic ionisation energies of transition metals' compounds (small oxides, carbonyls, Cp compounds and three monofluorides), ωB97M-V is off by a mean of 0.22 eV (2.9%), which passes the limit of 5% that was set beforehand, as do its trends."], "members": [{"member": "NiCp2 (X = Cp)", "note": "It's within the check. ωB97M-V's adiabatic ionisation energy is 0.36 eV (6%) above the measured value that our check had for this molecule. Either may be at fault. In the reference determinant of B2GP-PLYP-D3(BJ), NiCp2⁺ is a mixture of spins (⟨S²⟩ is 1.25, against 0.75 for a pure doublet), which makes B2GP-PLYP-D3(BJ) less sure. Its own record has more doubts.", "ωB97M-V": 6.59, "PBE0-D3(BJ)": 6.47, "r²SCAN-D4": 6.15, "B2GP-PLYP-D3(BJ)": 6.5}, {"member": "NiCp(allyl) (X = allyl, allyl)", "note": "NiCp(allyl)⁺ has 1 new C–C contact at a bonding distance (1.55 Å). So this value isn't comparable with an intact ion's. The methods disagree on the form of NiCp(allyl)⁺: another is lower in PBE0-D3(BJ) and r²SCAN-D4, by up to 0.70 eV. In r²SCAN-D4 the adiabatic ionisation energy is above the vertical one, by up to 0.48 eV in electronic energy, which a method's own lowest structures and states couldn't give. These are single points on ωB97X-D3(BJ)'s, so at least one of the two values is poor there.", "ωB97M-V": 6.75, "PBE0-D3(BJ)": 6.78, "r²SCAN-D4": 7.34, "B2GP-PLYP-D3(BJ)": 7.21}, {"member": "NiCpH (X = H)", "note": "NiCpH⁺ has 1 stretched or broken Ni–H bond (2.72 Å) and 1 new C–H contact at a bonding distance (1.10 Å). So this value isn't comparable with an intact ion's.", "ωB97M-V": 6.96, "PBE0-D3(BJ)": 7.03, "r²SCAN-D4": 7.35, "B2GP-PLYP-D3(BJ)": 6.48, "CCSD(T)": 7.03}, {"member": "NiCpF (X = F)", "note": "In ωB97M-V, NiCpF⁺ is a mixture of spins (⟨S²⟩ is 1.14, against 0.75 for a pure doublet), and no energy is corrected for that.", "ωB97M-V": 8.74, "PBE0-D3(BJ)": 8.68, "r²SCAN-D4": 8.36, "B2GP-PLYP-D3(BJ)": 8.96, "CCSD(T)": 8.71}, {"member": "NiCp(OH) (X = OH, hydroxo)", "note": "In ωB97M-V, NiCp(OH)⁺ is a mixture of spins (⟨S²⟩ is 0.93, against 0.75 for a pure doublet), and no energy is corrected for that.", "ωB97M-V": 8.2, "PBE0-D3(BJ)": 8.09, "r²SCAN-D4": 7.7, "B2GP-PLYP-D3(BJ)": 8.4, "CCSD(T)": 8.03}], "agreement": {"margin": 0.05, "all methods": {"on_each_member's_sign": {"agree": 5, "disagree": 0}, "on_each_pair's_order": {"agree": 8, "disagree": 1, "too_close_to_tell": 1}}, "PBE0-D3(BJ) against ωB97M-V": {"on_each_member's_sign": {"agree": 5, "disagree": 0}, "on_each_pair's_order": {"agree": 10, "disagree": 0}, "mean_difference": -0.038, "mean_absolute_difference_as_percent_of_the_mean_size": 1.0, "mean_absolute_difference_in_changes_between_members_as_percent_of_their_mean_size": 9.0}, "r²SCAN-D4 against ωB97M-V": {"on_each_member's_sign": {"agree": 5, "disagree": 0}, "on_each_pair's_order": {"agree": 9, "disagree": 0, "too_close_to_tell": 1}, "mean_difference": -0.068, "mean_absolute_difference_as_percent_of_the_mean_size": 6.2, "mean_absolute_difference_in_changes_between_members_as_percent_of_their_mean_size": 52.3}, "B2GP-PLYP-D3(BJ) against ωB97M-V": {"on_each_member's_sign": {"agree": 5, "disagree": 0}, "on_each_pair's_order": {"agree": 8, "disagree": 1, "too_close_to_tell": 1}, "mean_difference": 0.062, "mean_absolute_difference_as_percent_of_the_mean_size": 3.9, "mean_absolute_difference_in_changes_between_members_as_percent_of_their_mean_size": 38.1}, "CCSD(T) against ωB97M-V": {"on_each_member's_sign": {"agree": 3, "disagree": 0}, "on_each_pair's_order": {"agree": 3, "disagree": 0}, "mean_difference": -0.0433, "mean_absolute_difference_as_percent_of_the_mean_size": 1.1, "mean_absolute_difference_in_changes_between_members_as_percent_of_their_mean_size": 13.5}}}, {"quantity": "the adiabatic electron affinity, in eV", "methods_and_checks": ["Single points in PySCF, in a triple-zeta basis with diffuse functions (quadruple zeta for CCSD(T)), on ωB97X-D3(BJ) structures, with a shared spin–orbit shift and, unless the value is vertical, zero-point energy. A member may never have been made. Each ion has the lowest form that any start reached. Other isomers weren't searched for, and may lie lower. The check that follows covers only the members that are marked as within it. On 36 measured adiabatic electron affinities of transition metals' compounds (mostly oxides and carbonyls, with only two halides), ωB97M-V is off by a mean of 0.20 eV (9.8%), which passes the limit of 12% that was set beforehand, as do its trends."], "members": [{"member": "NiCp2 (X = Cp)", "note": "NiCp2⁻ has 2 stretched or broken Ni–C bonds (2.83, 2.84 Å). So this value isn't comparable with an intact ion's.", "ωB97M-V": 0.64, "PBE0-D3(BJ)": 0.58, "r²SCAN-D4": 0.46, "B2GP-PLYP-D3(BJ)": 1.23}, {"member": "NiCp(allyl) (X = allyl, allyl)", "ωB97M-V": 0.48, "PBE0-D3(BJ)": 0.43, "r²SCAN-D4": 0.18, "B2GP-PLYP-D3(BJ)": 0.08}, {"member": "NiCpH (X = H)", "note": "The double hybrid lies 0.61 eV outside the other functionals' range for this value. Either side may be wrong, as where one determinant describes a species badly.", "ωB97M-V": 1.29, "PBE0-D3(BJ)": 1.16, "r²SCAN-D4": 1.09, "B2GP-PLYP-D3(BJ)": 1.9, "CCSD(T)": 1.32}, {"member": "NiCpF (X = F)", "note": "The double hybrid lies 0.61 eV outside the other functionals' range for this value. Either side may be wrong, as where one determinant describes a species badly.", "ωB97M-V": 1.23, "PBE0-D3(BJ)": 1.14, "r²SCAN-D4": 1.08, "B2GP-PLYP-D3(BJ)": 1.83, "CCSD(T)": 1.22}, {"member": "NiCp(OH) (X = OH, hydroxo)", "note": "The double hybrid lies 0.64 eV outside the other functionals' range for this value. Either side may be wrong, as where one determinant describes a species badly.", "ωB97M-V": 1.06, "PBE0-D3(BJ)": 0.97, "r²SCAN-D4": 0.91, "B2GP-PLYP-D3(BJ)": 1.7, "CCSD(T)": 1.08}], "agreement": {"margin": 0.05, "all methods": {"on_each_member's_sign": {"agree": 5, "disagree": 0}, "on_each_pair's_order": {"agree": 9, "disagree": 0, "too_close_to_tell": 1}}, "PBE0-D3(BJ) against ωB97M-V": {"on_each_member's_sign": {"agree": 5, "disagree": 0}, "on_each_pair's_order": {"agree": 9, "disagree": 0, "too_close_to_tell": 1}, "mean_difference": -0.084, "mean_absolute_difference_as_percent_of_the_mean_size": 8.9, "mean_absolute_difference_in_changes_between_members_as_percent_of_their_mean_size": 8.6}, "r²SCAN-D4 against ωB97M-V": {"on_each_member's_sign": {"agree": 5, "disagree": 0}, "on_each_pair's_order": {"agree": 9, "disagree": 0, "too_close_to_tell": 1}, "mean_difference": -0.196, "mean_absolute_difference_as_percent_of_the_mean_size": 20.9, "mean_absolute_difference_in_changes_between_members_as_percent_of_their_mean_size": 15.8}, "B2GP-PLYP-D3(BJ) against ωB97M-V": {"on_each_member's_sign": {"agree": 5, "disagree": 0}, "on_each_pair's_order": {"agree": 10, "disagree": 0}, "mean_difference": 0.408, "mean_absolute_difference_as_percent_of_the_mean_size": 60.4, "mean_absolute_difference_in_changes_between_members_as_percent_of_their_mean_size": 95.0}, "CCSD(T) against ωB97M-V": {"on_each_member's_sign": {"agree": 3, "disagree": 0}, "on_each_pair's_order": {"agree": 3, "disagree": 0}, "mean_difference": 0.0133, "mean_absolute_difference_as_percent_of_the_mean_size": 1.7, "mean_absolute_difference_in_changes_between_members_as_percent_of_their_mean_size": 17.4}}}, {"quantity": "the peak of the total cross section for ionisation by electrons, in Å²", "methods_and_checks": ["The binary-encounter-Bethe (BEB) model, on PySCF's Hartree–Fock orbitals with its threshold moved to DFT's ionisation energy, or on G₀W₀'s levels from ωB97X-D3(BJ). Both have core potentials beyond Ne. On 1 measured peak cross section of a transition metal's compound, BEB on Hartree–Fock's levels is off by 0.30 Å² (2.0%), but that is too few to judge."], "members": [{"member": "NiCp2 (X = Cp)", "BEB on Hartree–Fock's levels": 24.1, "BEB on G₀W₀'s levels": 28.0}, {"member": "NiCp(allyl) (X = allyl, allyl)", "BEB on Hartree–Fock's levels": 20.0, "BEB on G₀W₀'s levels": 24.4}, {"member": "NiCpH (X = H)", "BEB on Hartree–Fock's levels": 13.4, "BEB on G₀W₀'s levels": 15.2}, {"member": "NiCpF (X = F)", "BEB on Hartree–Fock's levels": 13.1, "BEB on G₀W₀'s levels": 15.4}, {"member": "NiCp(OH) (X = OH, hydroxo)", "BEB on Hartree–Fock's levels": 14.4, "BEB on G₀W₀'s levels": 16.9}], "agreement": {"BEB on G₀W₀'s levels against BEB on Hartree–Fock's levels": {"on_each_member's_sign": {"agree": 5, "disagree": 0}, "on_each_pair's_order": {"agree": 9, "disagree": 1}, "mean_difference": 2.98, "mean_absolute_difference_as_percent_of_the_mean_size": 17.5, "mean_absolute_difference_in_changes_between_members_as_percent_of_their_mean_size": 23.8}}}, {"quantity": "the mean static electronic polarisability, in Å³", "methods_and_checks": ["ωB97M-V without its VV10 term, in PySCF, with all electrons in x2c-TZVPPall and diffuse functions. The polarisability is the electronic part alone, from the dipole in small static fields. The check that follows covers only the members that are marked as within it. On 16 measured polarisabilities (of hydrides, halides, three metallocenes and OsO4), ωB97M-V is off by a mean of 0.31 Å³ (3.6%), which passes the limit of 6% that was set beforehand, as do its trends."], "members": [{"member": "NiCp2 (X = Cp)", "ωB97M-V": 19.1}, {"member": "NiCp(allyl) (X = allyl, allyl)", "ωB97M-V": 17.1}, {"member": "NiCpH (X = H)", "ωB97M-V": 11.9}, {"member": "NiCpF (X = F)", "ωB97M-V": 10.9}, {"member": "NiCp(OH) (X = OH, hydroxo)", "ωB97M-V": 12.1}]}]}